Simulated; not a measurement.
{"material": "Pm-3m SrTl(110) on Fm-3m Co₂MnSi(110)", "family": "joints between two conductors", "design": {"substrate": "Co2MnSi", "film": "SrTl", "fit": 1}, "method": "One abrupt interface between two stoichiometric slabs in vacuum, at 0 K, with the film strained to the substrate. Indices are on the axes of each space group's standard setting. Each crystal was relaxed beforehand in r²SCAN+rVV10 in VASP. The learned potential PET-MAD ranked its faces and endings, and with D3 chose the arrangement, and but for magnetic metals and some other magnets set the film's thinning and inner displacements and each slab's far face, which DFT holds as they are. r²SCAN+rVV10 in our DFT code (PAW, 480 eV, dipole correction) relaxed up to 6 Å on each side of the interface, and the same atoms of each slab alone, for up to three pairs of endings. The values are those of the pair with the highest work of separation less the cost of its two cuts, which is the potential's less what the bare slabs gain in DFT.", "check_against_measurements": {"summary": "The works were compared with published values for 30 pairs. The 6 pairs of solid elements, whose values rest on estimated surface energies, were 0.27 J/m² off (root mean square), but the 24 of a metal on a carbide, nitride or boride, mostly measured as liquid drops and then raised by 28% (the median by which the solid metals' calculated surface energies exceed their liquids' measured surface tensions), were 1.3 J/m² too high on average, and their differences hardly beat predicting none (1.15 against 1.26 J/m²). The work functions of 41 faces, nearly all of elements, were 0.31 eV off, and 0.11 eV too low on average. Works between other compounds, and the distance, are unchecked. About a fifth of the library was added after this comparison: most of its magnets, ordered alloys and semimetals, every crystal of over 24 atoms, and those with Pr, Nd or a noble gas.", "properties": {"work of separation": {"bar": "missed, with an error in a change of 1.18 J/m², against a bar of 0.45 and 1.44 for predicting no change", "least_change_taken_as_resolved": "1.45 J/m²"}, "contact potential": {"bar": "missed, with an error in a change of 0.41 eV, against a bar of 0.30 and 0.82 for predicting no change", "least_change_taken_as_resolved": "0.45 eV"}}}, "warnings": ["Nothing tests how far the two crystals would react in time, or whether this interface could be grown. Other faces, endings or oxygen contents can give very different values."], "substrate": {"formula": "Co2MnSi", "space_group": "Fm-3m", "lattice_lengths_A": [5.573, 5.573, 5.573], "face": "(110)", "cells_in_the_ending": 1, "outer_planes_before_relaxing": "Co₂MnSi, Co₂MnSi at 2.0 Å", "on_the_relaxed_bare_face": "each element's outermost atom lies at a depth of 0.0 Å for Mn, 0.1 Å for Co and 0.2 Å for Si", "bare_work_function_eV": 4.79}, "film": {"formula": "SrTl", "space_group": "Pm-3m", "lattice_lengths_A": [4.033, 4.033, 4.033], "face": "(110)", "cells_in_the_ending": 1, "outer_planes_before_relaxing": "SrTl, SrTl at 2.9 Å", "on_the_relaxed_bare_face": "each element's outermost atom lies at a depth of 0.0 Å for Sr and 0.2 Å for Tl", "note": "The lattice lengths are the unstrained crystal's, and the bare levels the strained film's.", "bare_work_function_eV": 3.13}, "fit": "1 cell of SrTl(110) on 1 of Co₂MnSi(110), with [001] along [1-10], in 22.0 Å² and 34 atoms; the film is strained by −2.3% and −2.3% in the plane and +1.3% along its normal", "values": {"work_of_separation_J_per_m2": 2.4, "shortest_distance_across_A": 2.73, "contact_potential_eV": -1.66}, "standard_errors": {}, "definitions": {"work_of_separation_J_per_m2": "The energy to part the interface into two relaxed slabs, with the film still strained.", "shortest_distance_across_A": "The shortest distance between an atom of the substrate and one of the film.", "contact_potential_eV": "The film's work function less the substrate's, on the bare faces that join."}, "search": ["the learned potential PET-MAD, with D3's dispersion, relaxed 32 placings, and has a work of separation of 2.18 J/m² for this one", "Co₂MnSi ends, before relaxing and in one cell of its face, in Co₂MnSi, Co₂MnSi at 2.0 Å", "SrTl ends, before relaxing and in one cell of its face, in SrTl, SrTl at 2.9 Å", "the potential has no spin, and was given Ni in place of Co", "in the search, ferromagnetic Co₂MnSi kept its bulk's structure throughout"], "other_endings": [], "bonding": "shortest distance across 2.73 Å (Tl–Co, the film's atom first); contacts within 1.17 times their covalent radii and 0.7 Å of both atoms' shortest: Tl–Co 9.1 per nm² at 2.73 Å, Tl–Mn 9.1 per nm² at 2.93–2.95 Å, Sr–Si 4.6 per nm² at 2.98 Å", "structure": {"cell_A": [[3.941, 0.0, 0.0], [0.0, 5.573, 0.0], [0.0, 0.0, 38.4]], "symbols": "Co Co Mn Si Co Co Mn Si Co Co Mn Si Co Co Mn Si Co Co Mn Si Co Co Mn Si Sr Tl Sr Tl Sr Tl Sr Tl Sr Tl", "substrate_atoms": 24, "positions_from_the_learned_potential_A": [[0.0, 4.18, 7.08], [0.0, 1.39, 7.08], [1.97, 2.79, 7.08], [1.97, 0.0, 7.08], [1.97, 1.39, 9.05], [1.97, 4.18, 9.05], [0.0, 0.0, 9.05], [0.0, 2.79, 9.05], [0.0, 4.18, 11.03], [0.0, 1.39, 11.03], [1.97, 2.79, 11.03], [1.97, 0.0, 11.03], [1.97, 1.39, 13.0], [1.97, 4.18, 13.0], [0.0, 0.0, 13.0], [0.0, 2.79, 13.0], [0.0, 4.18, 14.97], [0.0, 1.39, 14.97], [1.97, 2.79, 14.97], [1.97, 0.0, 14.97], [1.97, 1.39, 16.94], [1.97, 4.18, 16.94], [0.0, 0.0, 16.94], [0.0, 2.79, 16.94], [3.56, 2.8, 31.32], [1.58, 0.02, 30.99], [3.55, 5.56, 28.19], [1.59, 2.78, 28.46], [3.55, 2.78, 25.37], [1.58, 5.57, 25.37], [3.55, 5.57, 22.43], [1.58, 2.79, 22.64], [3.52, 2.79, 19.79], [1.63, 0.0, 19.25]], "relaxed_positions_A": [[0.0, 4.18, 7.08], [0.0, 1.39, 7.08], [1.97, 2.79, 7.08], [1.97, 0.0, 7.08], [1.97, 1.39, 9.05], [1.97, 4.18, 9.05], [0.0, 0.0, 9.05], [0.0, 2.79, 9.05], [0.0, 4.18, 11.03], [0.0, 1.39, 11.03], [1.97, 2.79, 11.03], [1.97, 0.0, 11.03], [1.97, 1.39, 13.0], [1.97, 4.19, 13.0], [-0.0, -0.0, 12.98], [-0.0, 2.79, 12.99], [-0.01, 4.22, 14.95], [-0.01, 1.36, 14.95], [1.96, 2.79, 14.95], [1.96, 0.0, 15.04], [1.96, 1.5, 16.98], [1.96, 4.08, 16.98], [-0.02, -0.0, 17.08], [-0.01, 2.79, 16.73], [3.84, 2.81, 31.3], [1.87, 0.03, 30.98], [3.84, 5.57, 28.17], [1.87, 2.78, 28.45], [3.84, 2.78, 25.35], [1.87, 5.57, 25.35], [3.86, 5.57, 22.34], [1.88, 2.79, 22.62], [3.86, 2.79, 19.71], [1.94, 0.0, 19.26]], "largest_force_eV_per_A": 0.075}, "run_times": ["structure search with the learned potential PET-MAD and D3 (34 atoms): 114 s on 16 vCPUs (Intel Xeon).", "r²SCAN+rVV10 relaxation of a slab in our DFT code, 2 runs (24 to 34 atoms): 109 to 194 s each on 16 vCPUs (AMD EPYC).", "r²SCAN+rVV10 single point of a slab in our DFT code, 3 runs (10 to 34 atoms): 12 to 182 s each on 16 vCPUs (AMD EPYC, Intel Xeon).", "r²SCAN+rVV10 relaxation of a slab in our DFT code (10 atoms): 56 s on 16 vCPUs (AMD EPYC)."]}